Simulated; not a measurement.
{"formula": "Pb8O3(B2O5)(BO3)2", "space_group": "Aea2", "property": "electric field gradients and quadrupole couplings", "method": {"name": "r²SCAN", "program": "dft", "known_error": "In our tests on 74 crystals, 83 quadrupole couplings of various elements lay typically 10% from the measured ones, and within 25% four times in five, though small ones can be far off."}, "notes": ["The gradients are for atoms at rest. Vzz is the tensor's principal value of largest size. A coupling is the size of eQVzz/h, for the isotope's tabulated quadrupole moment Q (Stone, IAEA, INDC(NDS)-0833, 2021). A site's number counts its element's sites in the structure's order.", "Spin–orbit coupling is left out, which can move the gradients at and beside Pb. In our tests it moved some heavy elements' by next to nothing, and Bi's in Bi₂Se₃ by over half.", "We haven't compared a gradient at Pb1, Pb2, Pb3 and Pb4 with measurement, so the known error doesn't cover it.", "The remaining notes are on the crystal's structure and ground state.", "The gap in r²SCAN is typically 20 to 30% too narrow, by our tests.", "With spin–orbit coupling a gap in r²SCAN is usually too narrow, so it needn't be nearer the real one than the gap without."], "caution": "Some of these results are doubtful; see the notes after them.", "structure": {"cell": {"a": 15.504, "b": 10.908, "c": 10.054}, "sites": [["Pb", "8b", 0.0809, 0.1235, 0], ["Pb", "8b", 0.1178, 0.4528, 0.1994], ["Pb", "8b", 0.124, 0.3038, 0.6953], ["Pb", "8b", 0.1987, 0.1266, 0.3659], ["B", "8b", 0.0093, 0.1129, 0.4587], ["B", "8b", 0.2449, 0.3769, 0.9601], ["O", "4a", 0, 0, 0.3936], ["O", "4a", 0, 0, 0.8788], ["O", "8b", 0.0284, 0.2889, 0.8986], ["O", "8b", 0.0563, 0.12, 0.5729], ["O", "8b", 0.1598, 0.1275, 0.8084], ["O", "8b", 0.2331, 0.4855, 0.0287], ["O", "8b", 0.2389, 0.2685, 0.5265], ["O", "8b", 0.2421, 0.3791, 0.823]], "relaxed_in": "r²SCAN", "starting_structure": "a measured one from the Crystallography Open Database"}, "values": {"sites": {"Pb1": {"Vzz_1e21_V_per_m2": -44.1, "asymmetry": 0.59}, "Pb2": {"Vzz_1e21_V_per_m2": -27.8, "asymmetry": 0.11}, "Pb3": {"Vzz_1e21_V_per_m2": -27.7, "asymmetry": 0.07}, "Pb4": {"Vzz_1e21_V_per_m2": -34.9, "asymmetry": 0.1}, "B1": {"Vzz_1e21_V_per_m2": 2.61, "asymmetry": 0.31, "Vzz_axis": "at 88° to its shortest bond (to O)", "isotope": "11B", "quadrupole_coupling_size_MHz": 2.56, "highest_NQR_line_MHz": 1.3}, "B2": {"Vzz_1e21_V_per_m2": 2.64, "asymmetry": 0.02, "Vzz_axis": "at 89° to its shortest bond (to O)", "isotope": "11B", "quadrupole_coupling_size_MHz": 2.59, "highest_NQR_line_MHz": 1.3}, "O1": {"Vzz_1e21_V_per_m2": 8.51, "asymmetry": 0.18, "isotope": "17O", "quadrupole_coupling_size_MHz": 5.27, "highest_NQR_line_MHz": 1.57}, "O2": {"Vzz_1e21_V_per_m2": -3.2, "asymmetry": 0.66, "isotope": "17O", "quadrupole_coupling_size_MHz": 1.98, "highest_NQR_line_MHz": 0.554}, "O3": {"Vzz_1e21_V_per_m2": 4.86, "asymmetry": 0.83, "isotope": "17O", "quadrupole_coupling_size_MHz": 3.01, "highest_NQR_line_MHz": 0.818}, "O4": {"Vzz_1e21_V_per_m2": 4.59, "asymmetry": 0.98, "isotope": "17O", "quadrupole_coupling_size_MHz": 2.84, "highest_NQR_line_MHz": 0.754}, "O5": {"Vzz_1e21_V_per_m2": 1.37, "asymmetry": 0.59, "isotope": "17O", "quadrupole_coupling_size_MHz": 0.847, "highest_NQR_line_MHz": 0.24}, "O6": {"Vzz_1e21_V_per_m2": 3.56, "asymmetry": 0.95, "isotope": "17O", "quadrupole_coupling_size_MHz": 2.21, "highest_NQR_line_MHz": 0.588}, "O7": {"Vzz_1e21_V_per_m2": 3.83, "asymmetry": 0.66, "isotope": "17O", "quadrupole_coupling_size_MHz": 2.37, "highest_NQR_line_MHz": 0.664}, "O8": {"Vzz_1e21_V_per_m2": -6.24, "asymmetry": 0.41, "isotope": "17O", "quadrupole_coupling_size_MHz": 3.86, "highest_NQR_line_MHz": 1.12}}}, "ground_state": {"method": "r²SCAN", "program": "dft", "energy_above_hull_meV_per_atom": 0, "magnetic_order": "none"}, "notes_on_the_results": {"notes": ["By Löwdin's projections, B1's p orbital along the axis of Vzz holds 0.57 electrons, and the two across it 0.63 each on average; B2's p orbital along the axis of Vzz holds 0.56 electrons, and the two across it 0.65 each on average. These counts move charge from anions to cations, so they compare only between sites with like neighbours, and to about 0.03 electron. In our tests an imbalance of under 0.2 electron followed the gradient poorly.", "Where the asymmetry is near 1, Vzz's sign and axis say little.", "The remaining notes are on the crystal's structure and ground state.", "The ground state's band edges weren't searched for again with spin–orbit coupling, so its gap with that may be too wide."]}, "run_times": {"this_property": ["r²SCAN single point with electric field gradients (52 atoms, 48 k-points): 42 s on 16 vCPUs (AMD EPYC).", "r²SCAN single point (52 atoms, 48 k-points): 55 s on 16 vCPUs (AMD EPYC).", "Together these used 26 vCPU-minutes."]}}